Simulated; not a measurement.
{"formula": "CsRbOsF6", "space_group": "P312", "property": "relaxed structure and formation energy", "method": {"name": "r²SCAN", "program": "our DFT code", "known_error": "On oxides and halides in our tests, it missed measured formation enthalpies by 0.07 eV per atom and volumes by 1% on average. Its competing phases and elements may have used any of our builds. Put on one zero, their energies agreed within 0.13 meV per atom in nine of ten, but about one magnetic run in fifty ended in another state."}, "notes": ["A learned potential took the relaxation's first steps, and DFT finished it. No distortion of lower symmetry was looked for, except any that an order of spins or orbitals brings, so the crystal may be unstable against one.", "The values with spin–orbit coupling rest on a further run, with no atom moved and the spins started along c. All the others leave it out. In our tests on six compounds, our DFT code and VASP differed by 0.01 eV per atom on average in the coupling's effect on the formation energy.", "The hull is built from a list of measured and predicted phases of these elements, in the same method. Most of those were relaxed by a learned potential and then loosely by DFT, which in a few left the potential's cell as it was.", "In our tests the cohesive energies of 22 transition metals missed by 0.4 eV per atom on average, and a compound carries its elements' errors in proportion.", "The formation energy is relative to bcc Cs, bcc Rb, hcp Os and F₂ molecules.", "Our list of phases has no other structure of this formula, so none was compared.", "The magnetic orders were compared without spin–orbit coupling, which is strong on Os, and can change which is lowest.", "r²SCAN can choose the wrong magnetic order, or give one to a crystal that really has none."], "caution": "Some of these results are doubtful; see the notes after them.", "structure": {"cell": {"a": 6.516, "c": 5.696}, "sites": [["Cs", "1a", 0, 0, 0], ["Rb", "1d", "1/3", "2/3", 0.5], ["Os", "1f", "2/3", "1/3", 0.5], ["F", "6l", 0.4206, 0.0889, 0.6978]], "relaxed_in": "r²SCAN", "before_relaxation": {"source": "a calculated one from the Alexandria database", "space_group": "P312", "cell": {"a": 6.591, "c": 5.743}, "sites": [["Cs", "1a", 0, 0, 0], ["Rb", "1d", "1/3", "2/3", 0.5], ["Os", "1f", "2/3", "1/3", 0.5], ["F", "6l", 0.4193, 0.0878, 0.6977]]}}, "values": {"formation_energy_eV_per_atom": -2.465, "energy_above_hull_meV_per_atom": 67, "cohesive_energy_eV_per_atom": 4.11, "band_gap_eV": 0.73, "gap_is_direct": true, "least_direct_gap_eV": 0.73, "density_g_per_cm3": 4.14, "volume_Å3_per_atom": 23.27, "magnetic_order": "ferromagnetic", "kind_of_order_is_decided_in_this_method": false, "net_moment_μB_per_formula_unit": 2.0, "formation_energy_with_spin_orbit_eV_per_atom": -2.478, "band_gap_with_spin_orbit_eV": 0.76, "dimensions_of_bonding": 3, "is_polar": false, "nearest_neighbours_Å": {"Os–F": 1.96, "Rb–F": 2.76, "Cs–F": 3.04}, "neighbours": {"Cs": "6 F at 3.04 Å [CsF₆ octahedron, angles 77 to 104°]", "Rb": "6 F at 2.76 Å", "Os": "6 F at 1.96 Å [OsF₆ octahedron]", "F": "1 Os at 1.96 Å, 1 Rb at 2.76 Å and 1 Cs at 3.04 Å"}, "shortest_distances_of_other_pairs_Å": {"Rb–Os": 3.76}, "lowest_mixture_of_other_formulas": [{"formula": "Cs2OsF6", "space_group": "P-3m1", "share_of_atoms": 0.5, "formation_energy_eV_per_atom": -2.537, "structure_is_by_analogy": true}, {"formula": "Rb2OsF6", "space_group": "P-3m1", "share_of_atoms": 0.5, "formation_energy_eV_per_atom": -2.527, "structure_is_by_analogy": true}], "energy_above_that_mixture_meV_per_atom": 67}, "notes_on_the_results": {"notes": ["Another state ties with parallel spins, which are shown by convention.", "The lowest orders that were compared lie within 1 meV per magnetic atom of each other, so in this method the crystal would order only below about 10 K, if at all, unless other pairs of spins couple more strongly.", "The magnetic order is undecided, since the lowest states are too close to rank with confidence.", "A distortion to a lower symmetry strains the crystal by up to 0.6% and shifts atoms by up to 0.05 Å, which is averaged out in the structure that is given. Before that averaging, Os has 6 F (2 at 1.94, 2 at 1.95 and 2 at 1.98 Å).", "The band gap is direct, at M. Both edges of the gap belong to the minority spin.", "Without a U, the gap in r²SCAN of a compound with moments on an open d shell can be several times too narrow.", "By the formula's charges, its Os has four 5d electrons, and in an octahedron spin–orbit coupling usually leaves such an ion with no moment (J = 0). So the real crystal may well have no moments on Os, and no order of them. In our tests K₂OsBr₆ and Ba₂YIrO₆ kept their moments even with the coupling, though both are really non-magnetic (Warzanowski et al., doi:10.1103/PhysRevB.108.125120, 2023; and Hammerath et al., arXiv:1707.06027, 2017)."]}, "run_times": {"relaxation_and_ground_state": ["The learned potential PET-MAD, first guess at the structure, which DFT may not use (9 atoms): 11 s on 4 vCPUs (AMD EPYC).", "Our DFT code, r²SCAN single point, 6 runs (spin-polarised): from 13 s (9 atoms, 96 k-points, light settings) to 47 s (9 atoms, 192 k-points, light settings) on 4 vCPUs, summing to 2.5 min.", "Our DFT code, r²SCAN single point (9 atoms, 576 k-points, spin-polarised): 45 s on 16 vCPUs (Intel Xeon).", "Our DFT code, r²SCAN relaxation (9 atoms, 252 k-points, spin-polarised, 4 steps): 70 s on 16 vCPUs (Intel Xeon).", "Our DFT code, r²SCAN single point, 7 runs (9 atoms, light settings): from 14 s (150 k-points) to 32 s (96 k-points, spin-polarised) on 4 vCPUs (Intel Xeon), summing to 2.9 min.", "Our DFT code, r²SCAN single point, 11 runs (spin-polarised): from 8 s (18 atoms, 48 k-points, light settings) to 2.0 min (36 atoms, 96 k-points) on 16 vCPUs, summing to 6.1 min.", "Our DFT code, r²SCAN relaxation, 3 runs (spin-polarised): from 29 s (18 atoms, 48 k-points, 6 steps) to 65 s (36 atoms, 30 k-points, 6 steps) on 16 vCPUs (Intel Xeon), summing to 2.2 min.", "Our DFT code, r²SCAN single point with band energies, 2 runs (9 atoms, 192 k-points, spin-polarised): 18 s (bands at 5 k-points) and 42 s (bands at 150 k-points) on 16 vCPUs (Intel Xeon).", "Our DFT code, r²SCAN single point with band energies (9 atoms, 64 k-points, bands at 12 k-points, spin-polarised): 35 s on 4 vCPUs (Intel Xeon).", "Our DFT code, r²SCAN+SOC single point with band energies (9 atoms, 64 k-points, bands at 12 k-points): 21 s on 16 vCPUs (Intel Xeon).", "Together these used 3.5 vCPU-hours."]}}